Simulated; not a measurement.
{"material": "amorphous Si₀.₇Lu₀.₃O₁.₈₅ on 4H-SiC", "family": "amorphous insulators on GaN and silicon carbide", "design": {"channel": "4H-SiC", "host": "Si", "guest": "Lu", "share": 0.3, "nitrogen": 0}, "what": "one cell of amorphous Si₀.₇Lu₀.₃O₁.₈₅", "formula": "Lu12O74Si28", "method": "Quenched from the melt with the learned potential PET-MAD, which also gave the vibrations, and relaxed with its cell in r²SCAN (our DFT code). The gap with vibrations is from one snapshot, so its difference from the gap at rest is noisy. A gap is at Γ. It passes over one filled level for every 20 anions, and up to as many empty ones that are spread over fewer than ten atoms. The optical permittivity is from r²SCAN in VASP.", "check_against_measurements": {"summary": "Barriers for holes were compared with 18 photoemission values from three groups, mostly of simple oxides on GaN. A change of insulator within one group's values was 0.63 eV off, against 1.03 eV for predicting no change, but among the metal oxides alone it was hardly better than predicting no change. Barriers for electrons failed the same check (1.6 eV off, no better than no change), and oxynitrides, the interface's own dipole and the other properties are unchecked.", "properties": {"barrier for holes": {"bar": "missed, with an error in a change of 0.63 eV, where 0.5 was allowed and predicting no change gives 1.03", "least_change_taken_as_resolved": "0.65 eV"}}, "failed": {"barrier for electrons": "an error in a change of 1.63 eV, against a bar of 0.50 and 1.60 for predicting no change"}}, "known_limit": "Against 12 measured cases on GaN and SiC, ten of this method's conduction edges were within about 0.8 eV, as often high as low. MgO's was about 3 eV too low, and that of an oxide of Al and Ti 1.5 eV too high. So a change in the barrier for electrons between insulators was no better than predicting none.", "caveats": ["By our own rule, a cell is partly crystallised if its cations' strongest Bragg peak is over half a perfect crystal's. Glassy ones have 0.15 to 0.4 of it, and some lie between.", "The hybrid's gaps of these glasses can miss those of real films by about 2 eV either way. Silica's is 9.9 eV against a measured 8.9 (Afanas'ev and Stesmans, 2000), and MgO's barriers on GaN are 2.3 eV for holes and 0.1 for electrons, against a measured 1.2 and 2.8 (Supardan and colleagues, 2019)."], "quench_ps": 13.8, "partly_crystallised": false, "density_g_cm3": 3.979, "optical_permittivity_zz": 2.508, "gap_ev": {"r2scan": 4.733, "hse06": 5.866, "dielectric_dependent_pbe0": 8.095, "dielectric_dependent_pbe0_with_vibrations": 7.919}, "cations": {"Lu": {"anions_around": 6.083, "median_bond_angstrom": 2.262}, "Si": {"anions_around": 4.0, "median_bond_angstrom": 1.624}}, "largest_force_left_ev_angstrom": 0.051, "structure_from_learned_potential": {"lattice_angstrom": [[11.924, 0.0, 0.0], [0.0, 11.924, 0.0], [0.0, 0.0, 11.924]], "sites_fractional": [["O", 0.1282, 0.0668, 0.175], ["Lu", 0.45, 0.8931, 0.475], ["O", 0.8528, 0.0502, 0.4373], ["O", 0.5385, 0.987, 0.9155], ["Si", 0.3229, 0.457, 0.0124], ["O", 0.5777, 0.8727, 0.6111], ["Si", 0.6415, 0.7524, 0.5964], ["O", 0.148, 0.705, 0.0878], ["Si", 0.269, 0.6663, 0.1358], ["O", 0.0941, 0.2412, 0.9058], ["O", 0.2807, 0.9951, 0.5113], ["Si", 0.2471, 0.5028, 0.3493], ["O", 0.9521, 0.7866, 0.7406], ["Si", 0.4903, 0.6168, 0.7736], ["O", 0.961, 0.8549, 0.4368], ["O", 0.986, 0.039, 0.7134], ["Si", 0.4014, 0.8825, 0.2262], ["Si", 0.2722, 0.2736, 0.6813], ["O", 0.7708, 0.7758, 0.6278], ["Si", 0.0141, 0.7309, 0.4402], ["O", 0.339, 0.7742, 0.1735], ["O", 0.1819, 0.6951, 0.8696], ["O", 0.4564, 0.4971, 0.7089], ["O", 0.0116, 0.4353, 0.851], ["O", 0.3647, 0.7559, 0.5232], ["Si", 0.8727, 0.1133, 0.7249], ["O", 0.0668, 0.8633, 0.9596], ["O", 0.8924, 0.2234, 0.811], ["Si", 0.4685, 0.381, 0.7938], ["O", 0.5967, 0.3554, 0.8184], ["O", 0.3308, 0.5912, 0.0402], ["Si", 0.832, 0.4063, 0.4674], ["O", 0.004, 0.4813, 0.1756], ["O", 0.2001, 0.3648, 0.7551], ["O", 0.5217, 0.295, 0.4874], ["O", 0.2336, 0.8678, 0.7342], ["O", 0.2826, 0.5641, 0.4693], ["Lu", 0.8687, 0.4113, 0.7517], ["Si", 0.2528, 0.6848, 0.5281], ["O", 0.7159, 0.8165, 0.8851], ["O", 0.8546, 0.88, 0.0285], ["Si", 0.8887, 0.7057, 0.6564], ["Si", 0.737, 0.8195, 0.0265], ["O", 0.974, 0.6592, 0.958], ["Lu", 0.6238, 0.4299, 0.9796], ["Lu", 0.4135, 0.4262, 0.5149], ["Si", 0.5415, 0.185, 0.4181], ["O", 0.7965, 0.2779, 0.4287], ["O", 0.6236, 0.692, 0.4784], ["O", 0.7835, 0.0262, 0.7837], ["O", 0.4005, 0.2821, 0.7362], ["Lu", 0.1637, 0.0022, 0.6486], ["O", 0.7829, 0.4799, 0.9014], ["O", 0.1966, 0.4322, 0.9665], ["Si", 0.5478, 0.9808, 0.0503], ["Lu", 0.7335, 0.6402, 0.848], ["O", 0.4416, 0.0899, 0.4205], ["O", 0.7341, 0.6842, 0.0605], ["O", 0.9549, 0.0773, 0.9651], ["Lu", 0.0094, 0.9691, 0.1001], ["Lu", 0.934, 0.4966, 0.0125], ["O", 0.499, 0.8526, 0.3136], ["Si", 0.0078, 0.5183, 0.304], ["Si", 0.2535, 0.7382, 0.7629], ["O", 0.5739, 0.5369, 0.1294], ["O", 0.283, 0.3232, 0.5587], ["O", 0.8959, 0.3999, 0.5824], ["O", 0.6016, 0.0928, 0.1011], ["O", 0.9921, 0.6515, 0.3311], ["O", 0.3147, 0.9555, 0.3059], ["O", 0.0283, 0.2355, 0.2778], ["O", 0.5652, 0.5892, 0.8836], ["Si", 0.6986, 0.5839, 0.1558], ["Lu", 0.926, 0.9149, 0.8568], ["O", 0.9184, 0.2986, 0.0257], ["O", 0.1479, 0.741, 0.4615], ["O", 0.2532, 0.5901, 0.2469], ["O", 0.0641, 0.0438, 0.3899], ["O", 0.1177, 0.4697, 0.3661], ["Si", 0.0901, 0.7288, 0.9648], ["O", 0.5316, 0.5143, 0.3791], ["Lu", 0.633, 0.9387, 0.7838], ["Lu", 0.8934, 0.3127, 0.2082], ["O", 0.3402, 0.4067, 0.3462], ["Si", 0.6357, 0.2009, 0.1718], ["O", 0.3567, 0.387, 0.1188], ["Si", 0.3071, 0.0596, 0.3948], ["O", 0.5944, 0.3107, 0.1043], ["O", 0.5961, 0.6736, 0.7009], ["O", 0.954, 0.6683, 0.5447], ["O", 0.6504, 0.117, 0.4649], ["Si", 0.6461, 0.58, 0.4006], ["O", 0.8423, 0.5919, 0.7165], ["O", 0.9023, 0.4445, 0.3552], ["Si", 0.9654, 0.2081, 0.936], ["O", 0.5528, 0.2216, 0.2849], ["O", 0.7074, 0.6233, 0.2857], ["O", 0.2352, 0.162, 0.3482], ["O", 0.7625, 0.2001, 0.2077], ["Si", 0.129, 0.3675, 0.8677], ["O", 0.3885, 0.7035, 0.7859], ["O", 0.812, 0.1663, 0.6161], ["Lu", 0.485, 0.4041, 0.2319], ["O", 0.4152, 0.4254, 0.9134], ["O", 0.2249, 0.1501, 0.6974], ["Si", 0.7808, 0.153, 0.4833], ["O", 0.917, 0.953, 0.2451], ["O", 0.729, 0.4964, 0.4715], ["O", 0.7822, 0.4812, 0.1243], ["Si", 0.1119, 0.1322, 0.2906], ["O", 0.2176, 0.6591, 0.6566], ["O", 0.4331, 0.9574, 0.1171], ["Si", 0.9465, 0.9754, 0.3717], ["O", 0.6316, 0.8771, 0.0842]]}, "structure_after_r2scan": {"lattice_angstrom": [[12.075, 0.167, 0.008], [0.167, 11.78, -0.058], [0.008, -0.058, 11.942]], "sites_fractional": [["O", 0.1222, 0.0638, 0.1843], ["Lu", 0.4534, 0.8895, 0.4751], ["O", 0.8539, 0.0559, 0.4378], ["O", 0.551, 0.9997, 0.9248], ["Si", 0.3225, 0.4532, 0.0099], ["O", 0.5752, 0.8746, 0.6193], ["Si", 0.6397, 0.7528, 0.5999], ["O", 0.1501, 0.7108, 0.0872], ["Si", 0.2673, 0.6641, 0.1354], ["O", 0.0954, 0.2368, 0.9069], ["O", 0.2938, 0.9933, 0.5029], ["Si", 0.2458, 0.4978, 0.3449], ["O", 0.9528, 0.787, 0.7365], ["Si", 0.4876, 0.6138, 0.7699], ["O", 0.9539, 0.8542, 0.4462], ["O", 0.9861, 0.0402, 0.7082], ["Si", 0.4018, 0.8781, 0.2224], ["Si", 0.2693, 0.275, 0.6749], ["O", 0.7673, 0.7717, 0.6312], ["Si", 0.0121, 0.7297, 0.4458], ["O", 0.3369, 0.7674, 0.1812], ["O", 0.1861, 0.6948, 0.8665], ["O", 0.4548, 0.4923, 0.7063], ["O", 0.012, 0.4342, 0.8559], ["O", 0.3621, 0.7559, 0.5203], ["Si", 0.8732, 0.1155, 0.7237], ["O", 0.0706, 0.8644, 0.9556], ["O", 0.8953, 0.2243, 0.8128], ["Si", 0.4633, 0.3732, 0.7904], ["O", 0.5896, 0.3433, 0.8166], ["O", 0.329, 0.5891, 0.0379], ["Si", 0.8318, 0.4117, 0.468], ["O", 0.0025, 0.4801, 0.1763], ["O", 0.1951, 0.3616, 0.7549], ["O", 0.5201, 0.2952, 0.5027], ["O", 0.2284, 0.8677, 0.7241], ["O", 0.2781, 0.5672, 0.461], ["Lu", 0.8738, 0.4113, 0.7531], ["Si", 0.2513, 0.687, 0.5263], ["O", 0.7145, 0.818, 0.8856], ["O", 0.8595, 0.8768, 0.0248], ["Si", 0.8878, 0.7034, 0.658], ["Si", 0.7429, 0.8198, 0.0249], ["O", 0.9832, 0.6571, 0.9588], ["Lu", 0.6216, 0.4245, 0.9733], ["Lu", 0.4141, 0.4337, 0.5134], ["Si", 0.5432, 0.1912, 0.4223], ["O", 0.7908, 0.2844, 0.429], ["O", 0.6191, 0.702, 0.4771], ["O", 0.7875, 0.0293, 0.7839], ["O", 0.3939, 0.274, 0.736], ["Lu", 0.1602, 0.001, 0.6274], ["O", 0.7784, 0.4772, 0.9005], ["O", 0.1977, 0.4264, 0.9681], ["Si", 0.5514, 0.9805, 0.058], ["Lu", 0.7247, 0.6398, 0.8456], ["O", 0.4453, 0.0974, 0.4112], ["O", 0.7389, 0.6817, 0.057], ["O", 0.957, 0.0763, 0.967], ["Lu", 0.0101, 0.9648, 0.1031], ["Lu", 0.9303, 0.4991, 0.015], ["O", 0.497, 0.8481, 0.3113], ["Si", 0.01, 0.5152, 0.3052], ["Si", 0.253, 0.7382, 0.7587], ["O", 0.5768, 0.5401, 0.1234], ["O", 0.284, 0.336, 0.5588], ["O", 0.8941, 0.4015, 0.5828], ["O", 0.5852, 0.09, 0.1288], ["O", 0.9979, 0.6508, 0.3345], ["O", 0.3188, 0.9655, 0.2923], ["O", 0.0175, 0.2307, 0.2919], ["O", 0.5607, 0.5858, 0.88], ["Si", 0.6987, 0.5844, 0.1538], ["Lu", 0.932, 0.9159, 0.8547], ["O", 0.9212, 0.2992, 0.0282], ["O", 0.1429, 0.7485, 0.4699], ["O", 0.2459, 0.5828, 0.2409], ["O", 0.0646, 0.0375, 0.4015], ["O", 0.12, 0.4609, 0.3628], ["Si", 0.0948, 0.7281, 0.9627], ["O", 0.5341, 0.5187, 0.3785], ["Lu", 0.6358, 0.9494, 0.7869], ["Lu", 0.8899, 0.3126, 0.2099], ["O", 0.3456, 0.406, 0.3431], ["Si", 0.6359, 0.2029, 0.1782], ["O", 0.3624, 0.3837, 0.1147], ["Si", 0.3138, 0.0638, 0.3885], ["O", 0.5962, 0.3096, 0.1034], ["O", 0.5934, 0.6664, 0.6964], ["O", 0.9519, 0.6624, 0.5457], ["O", 0.6521, 0.1196, 0.466], ["Si", 0.6448, 0.5874, 0.3986], ["O", 0.8442, 0.5921, 0.722], ["O", 0.9049, 0.4463, 0.3581], ["Si", 0.9682, 0.2075, 0.9371], ["O", 0.5624, 0.2399, 0.2944], ["O", 0.7025, 0.6298, 0.2828], ["O", 0.2279, 0.163, 0.3553], ["O", 0.7637, 0.1966, 0.2039], ["Si", 0.1292, 0.3641, 0.87], ["O", 0.3878, 0.7052, 0.7813], ["O", 0.8103, 0.1727, 0.6179], ["Lu", 0.4871, 0.4117, 0.2274], ["O", 0.4112, 0.4235, 0.9082], ["O", 0.2202, 0.151, 0.6766], ["Si", 0.7792, 0.1588, 0.4848], ["O", 0.9228, 0.9478, 0.2509], ["O", 0.7307, 0.5068, 0.4705], ["O", 0.7835, 0.4781, 0.1301], ["Si", 0.1066, 0.129, 0.3013], ["O", 0.2224, 0.654, 0.6541], ["O", 0.4355, 0.9391, 0.1067], ["Si", 0.9467, 0.9738, 0.3778], ["O", 0.643, 0.8811, 0.0897]]}, "run_times": ["r²SCAN and HSE06 on the channel's crystal in our DFT code (8 atoms): 8 s on 16 vCPUs (Intel Xeon).", "melt, quench and vibrations of the glass with PET-MAD, 6 runs (114 atoms): 1,814 to 2,369 s each on 4 vCPUs (AMD EPYC).", "r²SCAN relaxation of the glass in our DFT code, 6 runs (114 atoms): 344 to 899 s each on 16 vCPUs (Intel Xeon).", "levels of the glass in our DFT code, once with HSE06 and twice with dielectric-dependent PBE0, 6 runs (114 atoms): 477 to 920 s each on 16 vCPUs (Intel Xeon).", "melt and quench of the insulator on the channel with PET-MAD, 10 runs (277 atoms): 853 to 2,072 s each on 16 vCPUs (AMD EPYC, Intel Xeon).", "r²SCAN relaxation of the stack in our DFT code, 10 runs (373 atoms): 200 to 571 s each on 16 vCPUs (Intel Xeon)."]}